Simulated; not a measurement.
{"formula": "Yb", "space_group": "Fm-3m", "property": "sound speeds, the Debye temperature, and rough estimates of the thermal conductivity", "method": {"name": "Christoffel's equation for sound, starting from the crystal as relaxed in PBE", "program": "dft", "run_in": "PBE", "by_quantity": ["Debye temperature, longitudinal speed of sound, transverse speed of sound: PBE, from the elastic constants"], "in_general": "The elastic constants, from strained cells in the ground state's own method, give the speeds and the Debye temperature. Cahill's model gives the conductivity of a glass, and Slack's formula a rough one for the crystal, with no scattering calculated and the anharmonicity guessed from Poisson's ratio. In our test on 51 measured crystals, with r²SCAN's elastic constants, Slack's was typically off by a factor of 2.6, either way. The ground state's own program gives the stresses. Our own scripts fit the elastic constants to them, and apply the published formulas."}, "structure": {"cell": {"a": 5.224}, "sites": [["Yb", "4a", 0, 0, 0]], "relaxed_in": "PBE", "starting_structure": "a measured one from the Crystallography Open Database"}, "values": {"longitudinal_sound_speed_of_a_polycrystal_in_km/s": 2.15, "shear_sound_speed_of_a_polycrystal_in_km/s": 1.27, "Debye_mean_of_the_sound_speeds_in_km/s": 1.31, "highest_sound_speed_in_any_direction_in_km/s": 2.62, "lowest_sound_speed_in_any_direction_in_km/s": 0.72, "acoustic_impedance_of_a_polycrystal_in_MRayl": 17.3, "Debye_temperature_from_the_elastic_constants_in_K": 118, "least_lattice_thermal_conductivity_at_300_K_by_Cahill's_model_in_W/(m_K)": 0.24, "lattice_thermal_conductivity_at_300_K_by_Slack's_formula_in_W/(m_K)": null}, "notes_on_the_results": {"notes": ["Sound, from the elastic constants by the DFT code's PBE: in a polycrystal 2.15 km/s lengthwise and 1.27 in shear, from a bulk modulus of 20.0 GPa, a shear modulus of 13.0 GPa and a density of 8.06 g/cm³. Its acoustic impedance is 17.3 MRayl.", "The three waves' speeds in km/s are 1.81, 1.81 and 1.78 along a. Over all directions they range from 0.72 to 2.62.", "Debye temperature: 118 K, from a mean speed of 1.31 km/s, which is over the single crystal's directions and weights the slowest waves most.", "Cahill's model gives 0.24 W/(m K) at 300 K for the conductivity that its lattice would have as a glass, which is roughly the least that it could have.", "In PBE it is a metal, whose electrons carry and scatter heat, so Slack's estimate is left out."]}, "run_times": {"this_calculation": ["PBE relaxation in a fixed cell for the elastic constants, 2 runs (1 atom, 22×22×22 k-mesh, 1 step): 21 to 24 s each on 4 vCPUs (AMD EPYC)."]}}